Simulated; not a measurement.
{"formula": "Sr3Ga3Ge2", "space_group": "Cmcm", "property": "plasma frequency and Fermi velocity", "method": {"name": "r²SCAN", "program": "The DFT code and BoltzTraP2 26.3.1", "known_error": "In our tests on 28 metals, its plasma frequencies missed the measured ones by 13% in the median and were mostly too high, most of all in the magnets Fe and FeSn, at 1.7 and 2.6 times the measured."}, "notes": ["BoltzTraP2 interpolated the bands from 620 irreducible k-points. The sums over the Fermi surface are at 300 K, without spin–orbit coupling. The plasma frequency is Drude's, unscreened. All electrons are taken to have one mean free path λ, which isn't calculated. Correlations that make electrons heavier are left out."], "values": {"plasma_frequency_eV": 2.59, "rms_fermi_velocity_1e5_m_per_s": 4.46, "resistivity_times_mean_free_path_1e-16_ohm_m2": 37.4, "lowest_plasma_frequency_eV": 1.33, "highest_plasma_frequency_eV": 3.71, "resistivity_times_mean_free_path_along_best_axis_1e-16_ohm_m2": 20.0, "resistivity_times_mean_free_path_along_worst_axis_1e-16_ohm_m2": 91.0}, "structure": {"cell": {"a": 4.238, "b": 12.059, "c": 16.458}, "sites": [["Sr", "4c", 0, 0.042, 0.25], ["Sr", "8f", 0, 0.3412, 0.0926], ["Ga", "4c", 0, 0.7661, 0.25], ["Ga", "8f", 0, 0.0658, 0.0544], ["Ge", "8f", 0, 0.3635, 0.6185]], "relaxed_in": "r²SCAN", "starting_structure": "a calculated one from the Alexandria database"}, "ground_state": {"method": "r²SCAN", "program": "dft", "energy_above_hull_meV_per_atom": 55, "magnetic_order": "none"}, "notes_on_the_results": {"notes": ["The plasma frequency is 3.71 eV along a, 2.15 along b and 1.33 along c, with a root mean square of 2.59. On their own k-mesh, these sums have 0.34 states per eV and atom at the Fermi level.", "The resistivity times λ is 20.0 × 10⁻¹⁶ Ω m² along a, 52.1 along b and 91.0 along c, with a harmonic mean of 37.4."]}, "run_times": {"this_property": ["r²SCAN single point with band energies, 7 runs (16 atoms, 120 k-points): from 17 s (bands at 258 k-points) to 61 s (bands at 320 k-points) on 16 vCPUs, summing to 3.9 min.", "BoltzTraP2, band interpolation and Boltzmann transport, 4 runs (16 atoms, 7 bands): from 3 s (50 irreducible k-points) to 5 s (620 irreducible k-points) on 4 vCPUs (AMD EPYC), summing to 14 s.", "Together these used 64 vCPU-minutes."]}}